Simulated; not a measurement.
{"formula": "Rb3Ag2PuCl9", "space_group": "C2/m", "property": "magnetic ordering temperature, exchange couplings and magnons", "method": {"name": "r²SCAN linear response, with a classical Monte Carlo", "program": "The DFT code and UppASD 6.0.2", "known_error": "Our tests had too few crystals with such spins to give its error, but a weak ferromagnet's temperature can be over ten times too high."}, "notes": ["These values belong to the calculated collinear order, which may well not be the real one, and another order would have others.", "The spins are turned slightly, with all the electrons free to relax, and the energy is mapped on E = −Σ J e·e over pairs of unit vectors, so a positive J favours parallel spins.", "The response is on a k-mesh of 240 points, with 162 empty bands and a smearing of 0.1 eV.", "The response leaves out the U with which the crystal was relaxed.", "The Curie–Weiss temperature is much rougher than an ordering temperature, and can have the wrong sign where couplings compete.", "The remaining notes are on the crystal's structure and ground state.", "An order of f orbitals can distort a crystal far more here than it really does.", "r²SCAN+U can choose the wrong magnetic order, or give one to a crystal that really has none."], "caution": "Some of these results are doubtful; see the notes after them.", "structure": {"cell": {"a": 12.685, "b": 7.529, "c": 9.346, "beta": 91.52}, "sites": [["Rb", "2a", 0, 0, 0], ["Rb", "4i", 0.3286, 0, 0.2785], ["Ag", "4i", 0.3319, 0, 0.8422], ["Pu", "2c", 0, 0, 0.5], ["Cl", "2b", 0, 0.5, 0], ["Cl", "4e", 0.25, 0.25, 0], ["Cl", "4i", 0.1946, 0, 0.6158], ["Cl", "8j", 0.0609, 0.2422, 0.3162]], "relaxed_in": "r²SCAN+U (U = 1 eV on Pu)", "starting_structure": "a calculated one from the Alexandria database"}, "values": {"curie_temperature_K": null}, "ground_state": {"method": "r²SCAN+U", "program": "dft", "energy_above_hull_meV_per_atom": 29, "magnetic_order": "ferromagnetic", "kind_of_order_is_decided_in_this_method": false}, "notes_on_the_results": {"notes": ["Because of the f moments of Pu, none of the figures below is given as a value.", "An oxide or a halide without a gap is often a false metal, whose couplings can be far from the real crystal's.", "In this calculation it is a metal. Its spins are Pu 4.07 μB, with what they induce around them. Spin–orbit coupling is left out, and the functional describes the f moments of Pu badly, so what follows may be far from the truth.", "The chief couplings in meV, each with the first atom's number of such neighbours: Pu–Pu −0.47 (4 at 7.38 Å), +0.37 (2 at 7.53 Å), −0.21 (2 at 9.35 Å), −0.12 (4 at 11.77 Å), +0.13 (4 at 12.04 Å).", "All of one atom's couplings add up to: Pu −1.49 meV. The model fades them out between 7 and 14 Å, and each sum is of the faded ones, though the chief couplings are given whole.", "Cooled in UppASD, the model ends in another collinear order, 2.2 meV per spin below this order. In that state the Pu–Pu pairs at 7.38 Å that are parallel in this order have a mean cosine of −1.00, and the Pu–Pu pairs at 9.35 Å that are parallel in this order have a mean cosine of −1.00.", "In a classical Monte Carlo (UppASD) the cooled state orders at 7.8 K, against 11 K in mean field. That state isn't the collinear order that was calculated. Couplings from small turns may not hold so far from the calculated order, so they suggest only that turning some spins would lower it. The Curie–Weiss temperature is −5.8 K.", "The remaining notes are on the crystal's structure and ground state.", "The crystal's relaxation moved far from the starting structure.", "The crystal's relaxation began in space group P-3m1 with 15 atoms in the primitive cell, and didn't keep that symmetry.", "The ground state's moments on plutonium are the spins alone, without the orbital moments that spin–orbit coupling brings. The real moments on plutonium, and their order, may be quite different, or they may vanish.", "The magnetic order is undecided, since the lowest states are too close to rank with confidence.", "The ground state's Fermi level lies about 0.3 eV below a gap of about 0.5 eV, with 1 hole between them for every 15 atoms.", "The crystal comes out as a metal with its U, which suits insulators: a U favours moments, and an order of charges or orbitals that would open a gap can be missed."]}, "run_times": {"this_property": ["r²SCAN single point (15 atoms, 36 k-points, spin-polarised, light settings): 55 s on 4 vCPUs (Intel Xeon).", "r²SCAN single point with exchange couplings (15 atoms, 240 k-points, spin-polarised): 4.9 min on 32 vCPUs (AMD EPYC).", "UppASD, classical Heisenberg Monte Carlo temperature scan with the model's ground state (1 spin and 13 couplings per cell, supercells of some thousands of spins): 37 s on 16 vCPUs (AMD EPYC).", "Together these used 2.8 vCPU-hours."]}}